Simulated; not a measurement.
{"formula": "Na", "space_group": "Im-3m", "property": "the elastic constants, and the bulk, shear and Young's moduli", "method": {"name": "small strains, starting from the crystal as relaxed in PBE+D3", "program": "our DFT code", "run_in": "PBE+D3", "as_run": ["Our DFT code strained the relaxed crystal, in PBE+D3."], "in_general": "The cell is strained slightly along each independent direction, its atoms are relaxed, and the elastic constants are read from the stresses, in the ground state's own method and magnetic order. The moduli are Hill's means for a dense polycrystal at 0 K. They say how a perfect crystal gives at first, and nothing of when it yields or breaks. Our DFT code, VASP or ABINIT gives the forces and stresses, and our own scripts fit the constants to them. Outside our DFT code they also relax the atoms, and they correct VASP's stress for its cutoff."}, "notes": ["Our DFT code strained the relaxed crystal, in PBE+D3."], "caution": "Some of these results are doubtful; see the notes after them.", "values": {"bulk_modulus_in_GPa": 9, "shear_modulus_in_GPa": 3, "Young's_modulus_in_GPa": 9}, "structure": {"cell": {"a": 4.081}, "sites": [["Na", "2a", 0, 0, 0]], "relaxed_in": "PBE+D3", "starting_structure": "a measured one from the Crystallography Open Database"}, "notes_on_the_results": {"notes": ["Elastic constants in GPa (atoms relaxed under strains of about 2%): C₁₁ = 10.2, C₁₂ = 8.3, C₄₄ = 7.2.", "A polycrystal, by Hill's mean: bulk modulus 9.0 GPa, shear modulus 3.3 GPa, Young's modulus 8.8 GPa, Poisson's ratio 0.34. The crystal is so anisotropic that the mean is only a rough guide, since Reuss's and Voigt's bounds put the shear modulus between 2.0 and 4.7 GPa."]}, "run_times": {"this_calculation": ["Our DFT code, PBE+D3 relaxation in a fixed cell for the elastic constants, 2 runs (1 atom, 23×23×23 k-mesh, 1 step): 5 to 17 s each on 4 vCPUs."]}}